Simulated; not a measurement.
{"formula": "NaLiHg2F6", "space_group": "R-3", "property": "orbital make-up of the electronic states", "method": {"name": "r²SCAN, with Löwdin's projections of the states", "program": "our DFT code", "known_error": "In our tests on 61 crystals, our DFT code and VASP agreed within 0.05 eV on a centre and 1 point on a share nine times in ten, but another choice of orbitals often changes a share by 10 to 60% of itself, and typically moves a centre by 0.1 eV, or by 0.3 for an early metal's d and 0.7 for a metal's p."}, "notes": ["Our DFT code projects the states on free atoms' orbitals, made orthogonal by Löwdin's method, and our own script averages over energy, so counts and shares are approximate.", "A shell's centre is the mean energy of the middle 80% of its filled states, over all its element's atoms, and its marks are the means around their 10% and 90% points. Its count includes its share of the bonds, so a formally empty shell has one too.", "What a shell has below the lowest energy that is counted, as in the 2s bands of N, O and F, is left out, so its count can be short.", "Energies are from the valence-band top, and states are counted down to −12 eV, or −17 for Hg 5d. A shell may have gaps between its marks, so its centre is a mean and needn't be a level. Weight in a distant band can pull a mark far out, and the centre too.", "The shares of the highest filled and the lowest empty state are means over any states that are degenerate with them. Those within 0.3 eV can differ, since a flatter band nearby can outweigh that state.", "These states are calculated without spin–orbit coupling, which would split Hg 5d.", "The remaining notes are on the crystal's structure and ground state.", "The gap of a halide in r²SCAN is typically 25 to 35% too narrow, by our tests.", "With spin–orbit coupling a gap in r²SCAN is usually too narrow, so it needn't be nearer the real one than the gap without."], "caution": "Some of these results are doubtful; see the notes after them.", "values": {"filled_shells": {"Hg 5d": {"electrons_per_atom": 9.9, "centre_eV": -3.45, "lower_mark_eV": -4.5, "upper_mark_eV": -0.7}, "F 2p": {"electrons_per_atom": 5.7, "centre_eV": -1.65, "lower_mark_eV": -4.1, "upper_mark_eV": -0.4}}, "shares_within_0.3_eV_of_the_valence_band_top_percent": {"F 2p": 74, "Hg 5d": 25, "the rest": 1}, "shares_within_0.3_eV_of_the_conduction_band_bottom_percent": {"F 2p": 19, "Hg 5d": 2, "the rest": 78}, "shares_of_the_highest_filled_state_percent": {"F 2p": 76, "Hg 5d": 23, "the rest": 1}, "shares_of_the_lowest_empty_state_percent": {"F 2p": 18, "Hg 5d": 3, "the rest": 80}}, "structure": {"cell": {"a": 5.723, "c": 13.462}, "sites": [["Na", "3a", 0, 0, 0], ["Li", "3b", 0, 0, 0.5], ["Hg", "6c", 0, 0, 0.2681], ["F", "18f", 0.0318, 0.3021, 0.5845]], "relaxed_in": "r²SCAN", "starting_structure": "a calculated one from the Alexandria database"}, "ground_state": {"method": "r²SCAN", "program": "our DFT code", "energy_above_hull_meV_per_atom": 35, "magnetic_order": "none"}, "notes_on_the_results": {"notes": ["The rest of the states lies in shells that aren't named, such as most elements' outer s, or in no orbital, as between the atoms. At the conduction-band bottom it is so large that the named shells are a poor description. Most metals' empty p shells aren't projected on, so their neighbours' counts and shares take in part of that weight."]}, "run_times": {"this_property": ["Our DFT code, r²SCAN single point with density of states (10 atoms, 6×6×6 k-mesh, 12×12×12 k-mesh for the density of states): 20 s on 16 vCPUs (Intel Xeon)."]}}